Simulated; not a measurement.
{"material": "NbAl₃ on GaN(10-10)", "family": "contacts to nitride semiconductors", "design": {"semiconductor": "GaN", "face": "(10-10)", "contact": "NbAl3"}, "name": "NbAl₃ on GaN(10-10)", "semiconductor": "GaN", "semiconductor_face": "(10-10)", "contact": "NbAl3", "contact_structure": "D0₂₂", "contact_space_group": "I4/mmm", "spin": "none, so any magnetic order is left out", "terminating_element": null, "segregated_element": null, "method": "Periodic cells of alternating semiconductor and contact, each with two interfaces and its own orientation of the contact, which takes the strain. The learned potential PET-MAD chose each cell's endings and arrangement. Our DFT code then relaxed all but the semiconductor's middle in r²SCAN (PAW, 480 eV). A barrier joins r²SCAN's Fermi level to the bulk's HSE06 band edges through the electrostatic potential in that middle, with spin–orbit coupling in the valence edge. It and the interface energy are means of the cell's two interfaces. The interface energy is against the bulk semiconductor and the strained contact, whose strain energy is the learned potential's, at the chemical potentials given, which are in the middle of any range that is left free, and against the pure element for any added atoms. That with no reservoir has each cell at the potentials that favour it least, of those that the two crystals allow. A relaxation has settled once its forces are under 0.12 eV/Å and the next step promises under 0.03 eV, or once they are under 0.35 eV/Å and two steps have gained under 0.03 eV.", "check_against_measurements": {"summary": "This method failed its comparison with measurements on such contacts. Against published electron barriers of 13 contacts on GaN and AlN, it was 1.16 eV off (root mean square), though studies of n-type and p-type layers differ by more than that among themselves. Within one study, the difference between two contacts was 1.00 eV off, which is worse than the 0.42 eV of predicting none. AlGaN₂, BN, most compounds and interface energies are unchecked. That comparison came before the search was made to favour stoichiometric faces, and a rerun of most of its cases was still worse than predicting none. The calculated gaps of GaN and AlN are 3.15 and 5.61 eV, against a measured 3.43 (Liu et al., MRS Proceedings) and 6.02 (Physical Review B 82, 075208, 2010). So these values are this method's, and aren't known to be a real contact's.", "properties": {}}, "notes": ["every interface is clean and at 0 K; the search lets the outer 3 to 4 Å of each crystal mix, which for a reactive metal can take up most or all of the contact, as that may be only 11 Å thick", "the search is short and can miss the lowest arrangement, and the barriers have no image lowering or band bending", "the k-mesh is shifted to leave out the zone's centre, so states at a band's very edge aren't sampled; a negative barrier means that the Fermi level lies in the band, and its size is rough", "VASP supplied the band edges' small steps from the k-mesh to the true extrema, and the spin–orbit shift", "in choosing the cells, any more or less N than a stoichiometric face has was priced at whichever end of the semiconductor's range of chemical potentials favours it least"], "caution": "Some of these results are doubtful; see the notes after them.", "electron_barrier_eV": 0.85, "hole_barrier_eV": 2.31, "hse06_band_gap_eV": 3.15, "interface_energy_J_per_m2": 1.19, "interface_energy_with_no_reservoir_J_per_m2": 1.82, "values_are": "means over the cells", "cells_without_a_result": 0, "barrier_standard_error_eV": 0.27, "barrier_standard_error_is": "from the 0.27 eV by which such a contact's cells usually scatter", "chemical_potentials_against_the_elements_eV": {"Ga": -0.65, "N": -0.65, "Nb": -0.96, "Al": -0.32}, "cells": [{"contact_face": "(112)", "contact_strains_percent": [-4.2, -5.8], "area_angstrom2": 49.7, "formula": "Al34Ga47N48Nb8", "electron_barrier_eV": 0.85, "hole_barrier_eV": 2.31, "interface_energy_J_per_m2": 1.19, "k_mesh": [6, 4, 1], "largest_force_eV_per_angstrom": 0.114, "relaxation_settled": true, "thickest_mixed_layer_angstrom": 1.7, "contact_atoms": 42, "contact_atoms_over_3.6_angstrom_from_the_semiconductors": 22, "structure_from_the_learned_potential": {"lattice_angstrom": [[0.0, 5.194, 0.0], [-9.565, 0.0, 0.0], [0.971, -0.866, 35.376]], "species": ["Nb", "Al", "Al", "Al", "Al", "Al", "Nb", "Al", "Ga", "Al", "Al", "Al", "N", "Al", "N", "N", "Al", "Ga", "Ga", "N", "N", "N", "Ga", "Ga", "N", "Ga", "N", "N", "Ga", "Ga", "Ga", "N", "Ga", "Ga", "N", "N", "N", "N", "N", "Ga", "Ga", "Ga", "Ga", "N", "Ga", "N", "Ga", "N", "Ga", "N", "Ga", "N", "Ga", "N", "Ga", "N", "Ga", "N", "Ga", "N", "Ga", "N", "Ga", "N", "Ga", "N", "Ga", "N", "Ga", "N", "Ga", "N", "Ga", "N", "Ga", "N", "Ga", "N", "Ga", "N", "Ga", "N", "Ga", "N", "Ga", "N", "Ga", "N", "Ga", "N", "Ga", "Ga", "Ga", "N", "N", "N", "N", "Ga", "N", "N", "Ga", "Ga", "Al", "N", "Ga", "Ga", "N", "N", "Al", "Al", "Al", "Al", "Ga", "Al", "Nb", "Al", "Al", "Al", "Al", "Nb", "Al", "Al", "Al", "Al", "Al", "Al", "Al", "Nb", "Nb", "Al", "Al", "Al", "Al", "Al", "Al", "Nb", "Nb"], "cartesian_positions_angstrom": [[-6.258, 1.662, -15.661], [-3.854, 0.382, -15.526], [-8.634, 0.402, -15.504], [-6.176, 4.301, -15.475], [-3.856, 2.942, -15.349], [-8.609, 2.956, -15.337], [-1.483, 1.656, -15.361], [-1.448, 4.255, -15.168], [-6.385, 2.913, -13.454], [-6.378, 0.39, -12.954], [-3.026, 0.616, -12.915], [-0.11, 0.905, -12.784], [-8.079, 0.142, -12.046], [-1.653, 3.202, -11.994], [-4.71, 0.615, -12.004], [-1.555, 5.142, -11.983], [-8.289, 3.398, -11.945], [-4.433, 2.673, -11.917], [-4.76, 5.189, -10.149], [-1.607, 3.175, -10.072], [-8.002, 3.255, -10.095], [-4.758, 3.242, -10.088], [-7.974, 0.047, -10.066], [-1.597, 5.144, -10.03], [-6.358, 0.652, -9.233], [-6.382, 2.608, -9.24], [-3.191, 0.622, -9.188], [-0.007, 0.639, -9.181], [-0.01, 2.584, -9.172], [-3.184, 2.57, -9.147], [-6.371, 5.19, -7.367], [-6.377, 3.233, -7.387], [-3.194, 5.179, -7.334], [-9.563, 5.183, -7.327], [-0.002, 3.231, -7.344], [-3.188, 3.227, -7.331], [-7.962, 0.639, -6.448], [-4.789, 0.638, -6.444], [-1.596, 0.634, -6.436], [-7.962, 2.598, -6.439], [-4.794, 2.596, -6.434], [-1.592, 2.59, -6.418], [-4.784, 0.0, -4.594], [-4.786, 3.238, -4.603], [-1.594, -0.002, -4.588], [-1.594, 3.238, -4.594], [-7.968, 0.001, -4.596], [-7.97, 3.238, -4.606], [-6.377, 2.599, -3.682], [-6.377, 0.642, -3.682], [-3.188, 2.599, -3.682], [-3.188, 0.642, -3.682], [0.0, 2.599, -3.682], [0.0, 0.642, -3.682], [-3.188, 0.002, -1.841], [-3.188, 3.239, -1.841], [0.0, 0.002, -1.841], [0.0, 3.239, -1.841], [-6.377, 0.002, -1.841], [-6.377, 3.239, -1.841], [-4.783, 2.599, -0.92], [-4.783, 0.642, -0.92], [-1.594, 2.599, -0.92], [-1.594, 0.642, -0.92], [-7.971, 2.599, -0.92], [-7.971, 0.642, -0.92], [-1.594, 0.002, 0.92], [-1.594, 3.239, 0.92], [-7.971, 0.002, 0.92], [-7.971, 3.239, 0.92], [-4.783, 0.002, 0.92], [-4.783, 3.239, 0.92], [-3.188, 2.599, 1.841], [-3.188, 0.642, 1.841], [0.0, 2.599, 1.841], [0.0, 0.642, 1.841], [-6.377, 2.599, 1.841], [-6.377, 0.642, 1.841], [0.0, 0.002, 3.682], [0.0, 3.239, 3.682], [-6.377, 0.002, 3.682], [-6.377, 3.239, 3.682], [-3.188, 0.002, 3.682], [-3.188, 3.239, 3.682], [-1.602, 2.592, 4.572], [-1.603, 0.644, 4.578], [-7.964, 2.593, 4.579], [-7.967, 0.64, 4.606], [-4.779, 2.604, 4.621], [-4.779, 0.642, 4.612], [-1.621, 5.18, 6.386], [-4.779, 5.204, 6.441], [-7.962, 5.196, 6.448], [-1.615, 3.24, 6.414], [-7.956, 3.252, 6.439], [-4.768, 3.249, 6.516], [-0.028, 0.614, 7.245], [-0.002, 2.597, 7.233], [-6.367, 0.658, 7.333], [-3.183, 0.656, 7.366], [-6.394, 2.631, 7.375], [-3.149, 2.616, 7.426], [-0.369, 0.687, 9.074], [-0.099, 2.529, 9.154], [-3.18, 5.26, 9.25], [-6.061, 0.667, 9.263], [-2.967, 3.293, 9.28], [-6.485, 2.587, 9.38], [-1.222, 3.591, 10.164], [-8.187, 2.478, 10.273], [-5.742, 3.807, 10.624], [-3.652, 2.206, 10.631], [-8.192, 5.05, 10.786], [-4.581, 0.727, 12.748], [-9.303, 3.481, 12.859], [-9.415, 0.882, 12.772], [-2.191, 4.698, 12.833], [-6.949, 2.086, 12.896], [-2.133, 2.146, 12.911], [-4.54, 3.328, 12.982], [-6.916, 4.678, 13.019], [-3.164, 3.405, 15.259], [-7.996, 3.406, 15.243], [-0.82, 4.728, 15.205], [-5.583, 4.695, 15.264], [-0.802, 2.114, 15.272], [-5.597, 2.09, 15.239], [-8.006, 0.813, 15.216], [-3.196, 0.811, 15.21], [-1.837, 0.816, 17.625], [-6.664, 0.814, 17.516], [-9.021, 2.12, 17.668], [-4.216, 2.112, 17.554], [-9.038, 4.697, 17.595], [-4.228, 4.704, 17.524], [-6.632, 3.407, 17.593], [-1.829, 3.413, 17.612]]}, "structure_relaxed_in_r2scan": {"lattice_angstrom": [[0.0, 5.194, 0.0], [-9.565, 0.0, 0.0], [0.878, -0.786, 35.425]], "species": ["Nb", "Al", "Al", "Al", "Al", "Al", "Nb", "Al", "Ga", "Al", "Al", "Al", "N", "Al", "N", "N", "Al", "Ga", "Ga", "N", "N", "N", "Ga", "Ga", "N", "Ga", "N", "N", "Ga", "Ga", "Ga", "N", "Ga", "Ga", "N", "N", "N", "N", "N", "Ga", "Ga", "Ga", "Ga", "N", "Ga", "N", "Ga", "N", "Ga", "N", "Ga", "N", "Ga", "N", "Ga", "N", "Ga", "N", "Ga", "N", "Ga", "N", "Ga", "N", "Ga", "N", "Ga", "N", "Ga", "N", "Ga", "N", "Ga", "N", "Ga", "N", "Ga", "N", "Ga", "N", "Ga", "N", "Ga", "N", "Ga", "N", "Ga", "N", "Ga", "N", "Ga", "Ga", "Ga", "N", "N", "N", "N", "Ga", "N", "N", "Ga", "Ga", "Al", "N", "Ga", "Ga", "N", "N", "Al", "Al", "Al", "Al", "Ga", "Al", "Nb", "Al", "Al", "Al", "Al", "Nb", "Al", "Al", "Al", "Al", "Al", "Al", "Al", "Nb", "Nb", "Al", "Al", "Al", "Al", "Al", "Al", "Nb", "Nb"], "cartesian_positions_angstrom": [[-6.241, 1.555, -15.664], [-3.818, 0.278, -15.59], [-8.617, 0.293, -15.554], [-6.139, 4.19, -15.49], [-3.813, 2.832, -15.516], [-8.594, 2.832, -15.461], [-1.464, 1.536, -15.47], [-1.414, 4.127, -15.265], [-6.428, 2.85, -13.453], [-6.369, 0.316, -12.966], [-3.018, 0.735, -12.946], [-0.092, 0.946, -12.815], [-8.09, 0.127, -12.044], [-1.707, 3.244, -11.985], [-4.708, 0.625, -12.01], [-1.568, 5.18, -12.022], [-8.274, 3.388, -11.905], [-4.474, 2.706, -11.898], [-4.758, 5.216, -10.158], [-1.612, 3.216, -10.067], [-7.999, 3.283, -10.057], [-4.77, 3.267, -10.057], [-7.976, 0.078, -10.067], [-1.598, 5.186, -10.048], [-6.357, 0.675, -9.223], [-6.384, 2.627, -9.215], [-3.191, 0.652, -9.184], [-0.012, 0.668, -9.175], [-0.017, 2.613, -9.169], [-3.189, 2.599, -9.146], [-6.372, 5.205, -7.37], [-6.38, 3.251, -7.36], [-3.195, 5.197, -7.341], [-9.567, 5.2, -7.332], [-0.008, 3.249, -7.332], [-3.189, 3.246, -7.321], [-7.965, 0.651, -6.444], [-4.789, 0.65, -6.439], [-1.598, 0.647, -6.43], [-7.968, 2.609, -6.436], [-4.794, 2.606, -6.432], [-1.596, 2.602, -6.417], [-4.784, 0.003, -4.597], [-4.785, 3.242, -4.596], [-1.595, 0.002, -4.591], [-1.594, 3.243, -4.587], [-7.969, 0.004, -4.599], [-7.97, 3.242, -4.598], [-6.377, 2.599, -3.682], [-6.377, 0.642, -3.682], [-3.188, 2.599, -3.682], [-3.188, 0.642, -3.682], [0.0, 2.599, -3.682], [0.0, 0.642, -3.682], [-3.188, 0.002, -1.841], [-3.188, 3.239, -1.841], [0.0, 0.002, -1.841], [0.0, 3.239, -1.841], [-6.377, 0.002, -1.841], [-6.377, 3.239, -1.841], [-4.783, 2.599, -0.92], [-4.783, 0.642, -0.92], [-1.594, 2.599, -0.92], [-1.594, 0.642, -0.92], [-7.971, 2.599, -0.92], [-7.971, 0.642, -0.92], [-1.594, 0.002, 0.92], [-1.594, 3.239, 0.92], [-7.971, 0.002, 0.92], [-7.971, 3.239, 0.92], [-4.783, 0.002, 0.92], [-4.783, 3.239, 0.92], [-3.188, 2.599, 1.841], [-3.188, 0.642, 1.841], [0.0, 2.599, 1.841], [0.0, 0.642, 1.841], [-6.377, 2.599, 1.841], [-6.377, 0.642, 1.841], [0.0, 0.002, 3.682], [0.0, 3.239, 3.682], [-6.377, 0.002, 3.682], [-6.377, 3.239, 3.682], [-3.188, 0.002, 3.682], [-3.188, 3.239, 3.682], [-1.603, 2.594, 4.579], [-1.601, 0.648, 4.566], [-7.962, 2.594, 4.585], [-7.965, 0.643, 4.591], [-4.778, 2.606, 4.635], [-4.778, 0.646, 4.609], [-1.616, 5.192, 6.387], [-4.763, 5.216, 6.46], [-7.947, 5.201, 6.44], [-1.61, 3.251, 6.406], [-7.944, 3.258, 6.429], [-4.762, 3.26, 6.518], [-0.011, 0.624, 7.225], [0.004, 2.61, 7.228], [-6.36, 0.666, 7.328], [-3.162, 0.674, 7.365], [-6.389, 2.633, 7.388], [-3.141, 2.633, 7.439], [-0.334, 0.685, 9.057], [-0.099, 2.537, 9.149], [-3.152, 5.302, 9.279], [-6.106, 0.652, 9.276], [-2.958, 3.335, 9.284], [-6.506, 2.585, 9.378], [-1.203, 3.627, 10.149], [-8.196, 2.474, 10.276], [-5.757, 3.8, 10.623], [-3.627, 2.217, 10.612], [-8.212, 5.076, 10.793], [-4.606, 0.673, 12.684], [-9.333, 3.442, 12.829], [-9.448, 0.842, 12.788], [-2.226, 4.634, 12.805], [-6.985, 2.033, 12.87], [-2.156, 2.102, 12.937], [-4.556, 3.277, 12.966], [-6.95, 4.625, 12.999], [-3.208, 3.37, 15.243], [-8.023, 3.369, 15.214], [-0.853, 4.692, 15.183], [-5.614, 4.661, 15.244], [-0.834, 2.077, 15.265], [-5.629, 2.051, 15.212], [-8.04, 0.776, 15.21], [-3.236, 0.775, 15.195], [-1.894, 0.777, 17.578], [-6.707, 0.775, 17.518], [-9.069, 2.083, 17.619], [-4.274, 2.079, 17.541], [-9.087, 4.666, 17.568], [-4.28, 4.665, 17.522], [-6.681, 3.369, 17.596], [-1.877, 3.372, 17.594]]}}], "notes_on_the_results": {"notes": ["in its cell the two crystals have mixed, so the interface isn't abrupt: the barrier there is that of the mixed layer found, and not of the contact's own crystal and face, and the interface energy includes the heat of that reaction, as far as this thin cell and short search let it go", "the search could add or remove atoms at the chemical potentials given, as if from a reservoir, and the interface energy includes what that gained; had the two crystals been their only source, with pure elements left over, the same cells would give 1.82 J/m², or less if those elements reacted in turn"]}, "run_times": ["structure search with the learned potential PET-MAD (137 atoms): 721 s on 16 vCPUs (AMD EPYC).", "r²SCAN relaxation in our DFT code (137 atoms): 131 s on 16 vCPUs (AMD EPYC).", "r²SCAN single point in our DFT code (137 atoms): 535 s on 16 vCPUs (AMD EPYC)."]}